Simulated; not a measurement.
{"formula": "CmBN2", "space_group": "R-3c", "property": "relaxed structure and formation energy", "method": {"name": "r²SCAN", "program": "dft", "known_error": "On compounds of Pa to Cm in our tests, with or without rVV10, it missed over 50 measured formation enthalpies by 0.07 to 0.08 eV per atom and 147 volumes by 2.2% on average."}, "notes": ["DFT took every step of the relaxation. No distortion of lower symmetry was looked for, except any that an order of spins or orbitals brings, so the crystal may be unstable against one.", "The values with spin–orbit coupling rest on a further run, with no atom moved and the spins started along c. All the others leave it out. With Pa to Cm we haven't tested the coupling's effect on the formation energy against measurement, and it can differ much between functionals and between programs.", "The hull is built from a list of measured and predicted phases of these elements, in the same method. Most of those were relaxed by a learned potential and then loosely by DFT, which in a few left the potential's cell as it was.", "In our tests the cohesive energies of Th to Cm missed by up to 1 eV per atom.", "The density takes Cm's mass number as 247.", "A label such as N1 counts that element's sites, in the structure's order.", "Nearly all the compounds of Cm from which the hull is built are copies of like elements' compounds, so a missing competing phase is likelier than usual.", "Curium has no stable isotope, so this crystal is radioactive.", "Its gap is called direct or indirect in the zone of the magnetic cell, which is twice as large as the crystal's primitive cell and folds its bands.", "The gap in r²SCAN is typically 20 to 30% too narrow, by our tests.", "With spin–orbit coupling a gap in r²SCAN is usually too narrow, so it needn't be nearer the real one than the gap without.", "r²SCAN can choose the wrong magnetic order, or give one to a crystal that really has none."], "caution": "Some of these results are doubtful; see the notes after them.", "structure": {"cell": {"a": 12.05, "c": 6.826}, "sites": [["Cm", "18e", 0.4538, 0, 0.25], ["B", "18e", 0.1199, 0, 0.25], ["N", "18e", 0.2419, 0, 0.25], ["N", "18e", 0.8771, 0, 0.25]], "relaxed_in": "r²SCAN", "before_relaxation": {"source": "a guess, made by putting other elements into another crystal's structure, with its cell estimated from like compounds, by learned potentials and a fit to DFT's volumes", "space_group": "R-3c", "cell": {"a": 12.007, "c": 6.749}, "sites": [["Cm", "18e", 0.4544, 0, 0.25], ["B", "18e", 0.1203, 0, 0.25], ["N", "18e", 0.2428, 0, 0.25], ["N", "18e", 0.8765, 0, 0.25]]}}, "values": {"formation_energy_eV_per_atom": -1.48, "energy_above_hull_meV_per_atom": 0, "cohesive_energy_eV_per_atom": 6.37, "band_gap_eV": 2.61, "gap_is_direct": false, "least_direct_gap_eV": 2.66, "density_g_per_cm3": 9.96, "volume_Å3_per_atom": 11.92, "magnetic_order": "antiferromagnetic", "kind_of_order_is_decided_in_this_method": true, "net_moment_μB_per_formula_unit": 0.0, "formation_energy_with_spin_orbit_eV_per_atom": -1.468, "band_gap_with_spin_orbit_eV": 2.38, "dimensions_of_bonding": 3, "is_polar": false, "nearest_neighbours_Å": {"B–N": 1.46, "Cm–N": 2.48}, "neighbours": {"Cm": "7 N at 2.48 to 2.63 Å", "B": "3 N (2 at 1.46 and 1 at 1.47 Å)", "N1": "1 B at 1.47 Å and 5 Cm (2 at 2.50, 1 at 2.55 and 2 at 2.63 Å)", "N2": "2 B at 1.46 Å (118° apart) and 2 Cm at 2.48 Å"}, "shortest_distances_of_other_pairs_Å": {"Cm–B": 2.81, "Cm–Cm": 3.39}, "lowest_mixture_of_other_formulas": [{"formula": "BN", "space_group": "P6_3/mmc", "share_of_atoms": 0.5, "formation_energy_eV_per_atom": -1.379, "structure_is_from": "the Materials Project"}, {"formula": "CmN", "space_group": "Fm-3m", "share_of_atoms": 0.5, "formation_energy_eV_per_atom": -1.573, "structure_is_by_analogy": true}], "energy_above_that_mixture_meV_per_atom": -4}, "notes_on_the_results": {"notes": ["Through its 7 N, Cm shares faces with 2 Cm, edges with 6 Cm and 2 B, and corners with 4 Cm and 5 B. Through its 3 N, B shares edges with 2 Cm, and corners with 5 Cm and 2 B (B–N–B 118°).", "The formation energy is relative to antiferromagnetic distorted double hcp Cm, α-rhombohedral B and N₂ molecules.", "Another structure of this formula, one built by analogy with a form of LaBN₂, in space group P-1, lies 23 meV per atom above the crystal.", "The relaxed crystal is itself among the listed phases, one built by analogy with a form of SmBN₂.", "Its band edges weren't searched for again with spin–orbit coupling, so its gap with that may be too wide."]}, "run_times": {"relaxation_and_ground_state": ["r²SCAN single point, 10 runs (24 atoms, spin-polarised): from 31 s to 1.8 min (both of those: 3×3×3 k-mesh, light settings) on 4 vCPUs (Intel Xeon), summing to 11 min.", "r²SCAN single point, 9 runs (spin-polarised): from 11 s (48 atoms, 16 k-points, light settings) to 65 s (48 atoms, 108 k-points) on 16 vCPUs, summing to 5.2 min.", "r²SCAN relaxation (24 atoms, 32 k-points, spin-polarised, 7 steps): 70 s on 16 vCPUs (Intel Xeon).", "r²SCAN single point with band energies, 4 runs (48 atoms, spin-polarised): from 63 s (3×3×3 k-mesh, bands at 10 k-points) to 2.4 min (108 k-points, bands at 18 k-points) on 16 vCPUs (Intel Xeon), summing to 7.0 min.", "r²SCAN+SOC single point with band energies (48 atoms, 3×3×3 k-mesh, bands at 10 k-points): 15 min on 16 vCPUs (Intel Xeon).", "Together these used 8.4 vCPU-hours."]}}